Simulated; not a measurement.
{"formula": "Cs2LaNp3O12", "space_group": "C2/m", "property": "magnetic ordering temperature, exchange couplings and magnons", "method": {"name": "r²SCAN+U (U = 1 eV on Np) fit to collinear orders' energies, with a classical Monte Carlo", "program": "The DFT code and UppASD 6.0.2", "known_error": "Our tests had too few crystals with such spins to give its error."}, "notes": ["These values belong to the calculated collinear order, which may well not be the real one, and another order would have others.", "The couplings are from the energies of collinear orders, with the relaxed crystal held. 20 runs were made, in cells of up to 36 atoms. The k-meshes have 15 to 27 points.", "The Curie–Weiss temperature is much rougher than an ordering temperature, and can have the wrong sign where couplings compete.", "With the same couplings, quantum spins S would have mean-field and Curie–Weiss temperatures (S + 1)/S times as large as these classical ones.", "With a U the couplings and magnons may still be too strong. Classical spins order too low, which can hide that in the temperature.", "An element's sites are numbered as they come in the structure.", "The remaining notes are on the crystal's structure and ground state.", "The ground state's moments on neptunium are the spins alone, without the orbital moments that spin–orbit coupling brings. The real moments on neptunium, and their order, may be quite different, or they may vanish.", "With spin–orbit coupling a gap in r²SCAN+U is usually too narrow, so it needn't be nearer the real one than the gap without.", "r²SCAN+U can choose the wrong magnetic order, or give one to a crystal that really has none.", "With a U, an order of the f orbitals can distort a crystal far more than it really does."], "caution": "Some of these results are doubtful; see the notes after them.", "structure": {"cell": {"a": 13.222, "b": 8.04, "c": 7.763, "beta": 122.06}, "sites": [["Cs", "4i", 0.3864, 0, 0.6219], ["La", "2a", 0, 0, 0], ["Np", "2c", 0, 0, 0.5], ["Np", "4e", 0.25, 0.25, 0], ["O", "4i", 0.0875, 0, 0.3669], ["O", "4i", 0.301, 0, 0.0789], ["O", "8j", 0.1078, 0.183, 0.6954], ["O", "8j", 0.1396, 0.2265, 0.0873]], "relaxed_in": "r²SCAN+U (U = 1 eV on Np)", "starting_structure": "a calculated one from the Alexandria database"}, "values": {"neel_temperature_K": null}, "ground_state": {"method": "r²SCAN+U", "program": "dft", "energy_above_hull_meV_per_atom": 22, "magnetic_order": "antiferromagnetic"}, "notes_on_the_results": {"notes": ["Because of the f moments of Np, none of the figures below is given as a value.", "They are fitted to E = −Σ J e·e over pairs of unit vectors, so a positive J favours parallel spins. There are 9 couplings, out to 8.1 Å, which take in those of longer bonds. Of the couplings, 2 are too small to tell from none, and taken as none. The fit misses the energies by 0.00 meV per spin, where those energies span 7.4 meV per spin. The spins are Np2 1.0 μB, by the orders' net moments. Spin–orbit coupling is left out, and the functional describes the f moments of Np badly, so what follows may be far from the truth.", "The chief couplings in meV, each with the first atom's number of such neighbours and how their spins lie: Np2–Np2 −3.55 (2 at 4.02 Å, opposed), −0.01 (2 at 6.61 Å, opposed), −0.03 (2 at 7.03 Å, opposed), −0.04 (2 at 7.74 Å, parallel), +0.06 (2 at 8.04 Å, parallel), +0.10 (2 at 8.10 Å, parallel), 0.00 (2 at 8.10 Å, parallel).", "All of one atom's couplings add up to: Np2 +7.42 meV. In such a sum each counts as positive where it favours this order. In the model, parallel spins lie 7.2 meV per spin above this order, with the structure held.", "Cooled in UppASD, the model ends in another collinear order, 0.06 meV per spin below this order. That gain is 1.5% of the cooled state's energy. In that state the Np2–Np2 pairs at 6.61 Å that are opposed in this order have a mean cosine of +1.00, and the Np2–Np2 pairs at 7.74 Å that are parallel in this order have a mean cosine of −1.00.", "In a classical Monte Carlo (UppASD) the cooled state orders at 7.7 K, against 29 K in mean field. That state isn't the collinear order that was calculated. In one direction its order has next to no stiffness, since its layers or chains are hardly coupled or since couplings cancel, and a lone layer or chain of such spins never quite orders. So the Monte Carlo's figure is only an estimate: the temperature at which the order spreads across the finite sample that was simulated, or across one of its layers. Whether and where the real crystal orders would depend on its anisotropy and on quantum fluctuations, which are left out. The Curie–Weiss temperature is −27 K for these classical spins.", "The remaining notes are on the crystal's structure and ground state.", "The crystal's relaxation began in space group R-3m with 18 atoms in the primitive cell, and didn't keep that symmetry."]}, "run_times": {"this_property": ["r²SCAN+U single point, 19 runs (spin-polarised): from 28 s (18 atoms, 3×3×3 k-mesh) to 4.1 min (36 atoms, 18 k-points) on 16 vCPUs, summing to 32 min.", "r²SCAN+U single point (18 atoms, 3×3×3 k-mesh, spin-polarised): 73 s on 4 vCPUs (Intel Xeon).", "UppASD, classical Heisenberg Monte Carlo temperature scan with the model's ground state (2 spins and 14 couplings per cell, supercells of some thousands of spins): 31 s on 16 vCPUs (AMD EPYC).", "Together these used 8.8 vCPU-hours."]}}